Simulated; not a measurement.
{"material": "Ni(001) on Sn-ended Zr₂SnC(0001) (211 MAX structure)", "family": "metal films on ceramics with which they would react", "design": {"metal": "Ni(001)", "substrate": "Zr2SnC(0001):Sn"}, "interface": "Ni(001) on Sn-ended Zr₂SnC(0001) (211 MAX structure)", "metal_structure": "fcc", "model": "A clean film on a clean face, at 0 K. It is strained to a common cell with at least six of its atoms to a layer, and never to a smaller one or a multiple of that, even where the two lattices match, so it usually meets the face at many different sites. The work of adhesion is the work to part them, or twice the metal's surface energy if that is less. The contact angle follows from it by the Young–Dupré equation.", "method": "r²SCAN+rVV10 with PAW at 450 eV, in the DFT code. The learned potential PET-MAD searched for the face's reconstruction and the film's placing, and DFT relaxed the lowest that it found, with the ceramic's lower half held and the film's outer layers rigid. There is no dipole correction. Each material's crystal and surface energy, and an insulator's band edges, were calculated once beforehand, and aren't among this design's timed runs.", "check_against_measurements": {"summary": "This method failed its check. On 45 pairs that would react, changes in the work of adhesion were 1.3 J/m² from those of liquid drops, mostly read at second hand, where 0.45 was allowed and predicting none gives 0.94. Under half of the large changes had the right sign. The drops' works were divided by 0.78, for temperature. A real drop lies on the products of its reaction, while this film lies on the unreacted crystal. The angle was not scored, and the height and any barrier are unchecked.", "properties": {}}, "warnings": ["This face's ending names its highest atoms, or an ionic crystal's highest cation, which needn't make up its whole outer plane.", "The pair was screened for reactions by a potential with no spin, which can miss this metal's."], "caution": "Some of these results are doubtful; see the notes after them.", "work_of_adhesion_J_per_m2": 3.47, "work_to_part_J_per_m2": 3.47, "work_to_part_before_sides_relax_J_per_m2": 3.69, "work_to_part_by_PET_MAD_J_per_m2": 3.36, "given_back_as_sides_relax_J_per_m2": {"film": 0.13, "ceramic": 0.09}, "contact_angle_degrees": 79, "metal_surface_energy_J_per_m2": 2.91, "ceramic_surface_energy_mean_of_both_faces_J_per_m2": 2.14, "first_layer_above_highest_ceramic_atom_angstrom": 2.03, "first_layer_to_nearest_ceramic_atom": {"Ni–Sn": {"least_angstrom": 2.4, "mean_angstrom": 2.5, "film_atoms": 14, "film_atoms_near_the_least": 14, "near_means_within_angstrom": 0.35}, "Ni–Zr": {"least_angstrom": 4.38, "mean_angstrom": 4.69, "film_atoms": 14, "film_atoms_near_the_least": 7, "near_means_within_angstrom": 0.35}, "Ni–C": {"least_angstrom": 5.68, "mean_angstrom": 5.91, "film_atoms": 14, "film_atoms_near_the_least": 11, "near_means_within_angstrom": 0.35}}, "in_the_top_angstrom_of_a_cell_of_the_bare_face": "1 Sn", "area_angstrom2": 88.3, "film_principal_strains": [0.0682, -0.0174], "angle_as_laid_between_film_shortest_in_plane_bond_and_face_shortest_repeat_degrees": 4.7, "k_mesh": [5, 2, 1], "crystals": ["Zr₂SnC is indexed in P63/mmc, with a = 3.366 Å, c = 14.620 Å, as DFT relaxed it. It started from the Materials Project's entry mp-4613, which PET-MAD relaxed first."], "structure_relaxed_by_PET_MAD": {"cell_angstrom": [[5.048, -2.915, 0.0], [5.048, 14.573, 0.0], [0.0, 0.0, 30.432]], "elements": ["Sn", "Sn", "Sn", "Sn", "Sn", "Sn", "Sn", "Sn", "Sn", "Zr", "Zr", "Zr", "Zr", "Zr", "Zr", "Zr", "Zr", "Zr", "C", "C", "C", "C", "C", "C", "C", "C", "C", "Zr", "Zr", "Zr", "Zr", "Zr", "Zr", "Zr", "Zr", "Zr", "Sn", "Sn", "Sn", "Sn", "Sn", "Sn", "Sn", "Sn", "Sn", "Zr", "Zr", "Zr", "Zr", "Zr", "Zr", "Zr", "Zr", "Zr", "C", "C", "C", "C", "C", "C", "C", "C", "C", "Zr", "Zr", "Zr", "Zr", "Zr", "Zr", "Zr", "Zr", "Zr", "Ni", "Ni", "Ni", "Ni", "Ni", "Ni", "Ni", "Ni", "Ni", "Ni", "Ni", "Ni", "Ni", "Ni", "Ni", "Ni", "Ni", "Ni", "Ni", "Ni", "Ni", "Ni", "Ni", "Ni", "Ni", "Ni", "Ni", "Ni", "Ni", "Ni", "Ni", "Ni", "Ni", "Ni", "Ni", "Ni", "Ni", "Ni", "Ni", "Ni", "Ni", "Ni", "Ni", "Ni", "Ni", "Ni", "Ni", "Ni", "Ni", "Ni", "Ni", "Ni", "Ni", "Ni", "Ni", "Ni"], "positions_angstrom": [[3.47, 9.842, 17.784], [6.692, 4.088, 17.777], [4.83, 6.89, 17.77], [5.064, 0.833, 17.739], [3.489, 3.703, 17.773], [8.561, 12.572, 17.764], [1.696, 0.741, 17.832], [6.701, 9.851, 17.839], [4.939, 12.628, 17.717], [5.046, 10.705, 15.297], [3.336, 7.796, 15.32], [6.714, 7.794, 15.323], [1.686, 4.841, 15.338], [5.041, 4.863, 15.332], [5.062, -1.0, 15.299], [3.36, 1.907, 15.317], [8.391, 10.694, 15.292], [1.682, -0.987, 15.29], [6.722, 11.659, 14.048], [5.036, 8.75, 14.079], [8.395, 8.746, 14.07], [3.352, 5.832, 14.093], [6.709, 5.848, 14.085], [1.689, 2.907, 14.08], [5.047, 2.904, 14.097], [5.047, -2.93, 14.058], [3.373, -0.02, 14.067], [3.349, 9.719, 12.825], [6.718, 3.888, 12.839], [5.029, 6.806, 12.833], [5.052, 0.97, 12.828], [3.366, 3.886, 12.837], [3.367, -1.947, 12.806], [1.688, 0.967, 12.817], [6.716, 9.714, 12.813], [5.035, 12.628, 12.807], [5.048, 10.687, 10.399], [3.366, 7.772, 10.399], [6.731, 7.772, 10.399], [1.683, 4.858, 10.399], [5.048, 4.858, 10.399], [5.048, -0.972, 10.399], [3.366, 1.943, 10.399], [8.414, 10.687, 10.399], [1.683, -0.972, 10.399], [8.412, 6.805, 7.977], [6.73, 3.89, 7.977], [5.047, 6.805, 7.977], [5.047, 0.976, 7.977], [3.364, 3.89, 7.977], [3.364, -1.939, 7.977], [1.681, 0.976, 7.977], [6.73, 9.72, 7.977], [5.047, 12.634, 7.977], [6.73, 11.663, 6.723], [5.047, 8.748, 6.723], [8.412, 8.748, 6.723], [3.364, 5.834, 6.723], [6.73, 5.834, 6.723], [1.681, 2.919, 6.723], [5.047, 2.919, 6.723], [5.047, -2.91, 6.723], [3.364, 0.004, 6.723], [5.047, 10.691, 5.5], [3.364, 7.777, 5.5], [6.729, 7.777, 5.5], [6.729, 1.947, 5.5], [5.047, 4.862, 5.5], [5.047, -0.967, 5.5], [3.364, 1.947, 5.5], [8.412, 10.691, 5.5], [1.681, -0.967, 5.5], [10.452, 8.365, 19.754], [7.922, 8.586, 19.726], [10.356, 5.834, 19.682], [10.426, 10.99, 19.789], [12.977, 8.221, 19.756], [10.355, 13.521, 19.65], [12.879, 10.82, 19.815], [12.891, 15.783, 20.02], [10.472, 15.992, 20.022], [13.083, 13.349, 19.727], [13.042, 18.196, 19.837], [15.404, 15.505, 19.837], [12.914, 20.644, 19.942], [15.543, 17.937, 19.992], [11.689, 7.063, 21.455], [9.191, 7.291, 21.499], [6.669, 7.533, 21.529], [11.681, 9.576, 21.484], [9.163, 9.783, 21.472], [11.682, 12.123, 21.472], [9.166, 12.313, 21.474], [14.196, 14.38, 21.572], [11.656, 14.53, 21.53], [9.134, 14.785, 21.519], [14.221, 16.872, 21.584], [11.702, 17.128, 21.58], [14.24, 19.37, 21.545], [11.695, 19.537, 21.567], [10.428, 8.44, 23.199], [7.903, 8.648, 23.199], [10.428, 5.942, 23.199], [10.428, 10.938, 23.199], [12.952, 8.232, 23.199], [10.428, 13.436, 23.199], [12.952, 10.73, 23.199], [12.952, 15.726, 23.199], [10.428, 15.934, 23.199], [12.952, 13.228, 23.199], [12.952, 18.224, 23.199], [15.476, 15.518, 23.199], [12.952, 20.723, 23.199], [15.476, 18.016, 23.199], [11.69, 7.086, 24.932], [9.166, 7.295, 24.932], [6.641, 7.503, 24.932], [11.69, 9.585, 24.932], [9.166, 9.793, 24.932], [11.69, 12.083, 24.932], [9.166, 12.291, 24.932], [14.214, 14.373, 24.932], [11.69, 14.581, 24.932], [9.166, 14.789, 24.932], [14.214, 16.871, 24.932], [11.69, 17.08, 24.932], [14.214, 19.37, 24.932], [11.69, 19.578, 24.932]]}, "structure_relaxed_by_DFT": {"cell_angstrom": [[5.048, -2.915, 0.0], [5.048, 14.573, 0.0], [0.0, 0.0, 30.432]], "elements": ["Sn", "Sn", "Sn", "Sn", "Sn", "Sn", "Sn", "Sn", "Sn", "Zr", "Zr", "Zr", "Zr", "Zr", "Zr", "Zr", "Zr", "Zr", "C", "C", "C", "C", "C", "C", "C", "C", "C", "Zr", "Zr", "Zr", "Zr", "Zr", "Zr", "Zr", "Zr", "Zr", "Sn", "Sn", "Sn", "Sn", "Sn", "Sn", "Sn", "Sn", "Sn", "Zr", "Zr", "Zr", "Zr", "Zr", "Zr", "Zr", "Zr", "Zr", "C", "C", "C", "C", "C", "C", "C", "C", "C", "Zr", "Zr", "Zr", "Zr", "Zr", "Zr", "Zr", "Zr", "Zr", "Ni", "Ni", "Ni", "Ni", "Ni", "Ni", "Ni", "Ni", "Ni", "Ni", "Ni", "Ni", "Ni", "Ni", "Ni", "Ni", "Ni", "Ni", "Ni", "Ni", "Ni", "Ni", "Ni", "Ni", "Ni", "Ni", "Ni", "Ni", "Ni", "Ni", "Ni", "Ni", "Ni", "Ni", "Ni", "Ni", "Ni", "Ni", "Ni", "Ni", "Ni", "Ni", "Ni", "Ni", "Ni", "Ni", "Ni", "Ni", "Ni", "Ni", "Ni", "Ni", "Ni", "Ni", "Ni", "Ni"], "positions_angstrom": [[3.468, 9.893, 17.757], [6.709, 4.09, 17.752], [4.838, 6.957, 17.744], [5.112, 0.824, 17.696], [3.519, 3.698, 17.74], [8.585, 12.568, 17.738], [1.726, 0.728, 17.792], [6.708, 9.84, 17.805], [4.985, 12.646, 17.676], [5.063, 10.709, 15.279], [3.348, 7.8, 15.297], [6.728, 7.797, 15.308], [1.701, 4.849, 15.318], [5.056, 4.868, 15.312], [5.078, -0.999, 15.278], [3.372, 1.909, 15.298], [8.406, 10.698, 15.277], [1.705, -0.983, 15.275], [6.738, 11.66, 14.026], [5.049, 8.755, 14.059], [8.409, 8.749, 14.052], [3.366, 5.839, 14.074], [6.721, 5.85, 14.062], [1.704, 2.911, 14.062], [5.06, 2.909, 14.079], [5.063, -2.928, 14.039], [3.388, -0.016, 14.045], [3.36, 9.723, 12.805], [6.73, 3.888, 12.816], [5.044, 6.809, 12.813], [5.068, 0.972, 12.809], [3.378, 3.888, 12.819], [3.38, -1.946, 12.788], [1.701, 0.968, 12.794], [6.73, 9.714, 12.792], [5.051, 12.631, 12.79], [5.048, 10.687, 10.399], [3.366, 7.772, 10.399], [6.731, 7.772, 10.399], [1.683, 4.858, 10.399], [5.048, 4.858, 10.399], [5.048, -0.972, 10.399], [3.366, 1.943, 10.399], [8.414, 10.687, 10.399], [1.683, -0.972, 10.399], [8.412, 6.805, 7.977], [6.73, 3.89, 7.977], [5.047, 6.805, 7.977], [5.047, 0.976, 7.977], [3.364, 3.89, 7.977], [3.364, -1.939, 7.977], [1.681, 0.976, 7.977], [6.73, 9.72, 7.977], [5.047, 12.634, 7.977], [6.73, 11.663, 6.723], [5.047, 8.748, 6.723], [8.412, 8.748, 6.723], [3.364, 5.834, 6.723], [6.73, 5.834, 6.723], [1.681, 2.919, 6.723], [5.047, 2.919, 6.723], [5.047, -2.91, 6.723], [3.364, 0.004, 6.723], [5.047, 10.691, 5.5], [3.364, 7.777, 5.5], [6.729, 7.777, 5.5], [6.729, 1.947, 5.5], [5.047, 4.862, 5.5], [5.047, -0.967, 5.5], [3.364, 1.947, 5.5], [8.412, 10.691, 5.5], [1.681, -0.967, 5.5], [10.433, 8.373, 19.753], [7.902, 8.602, 19.766], [10.38, 5.87, 19.737], [10.43, 10.986, 19.8], [12.968, 8.215, 19.762], [10.374, 13.504, 19.649], [12.891, 10.805, 19.822], [12.891, 15.778, 19.995], [10.468, 15.988, 19.997], [13.06, 13.32, 19.752], [13.021, 18.205, 19.859], [15.409, 15.519, 19.835], [12.916, 20.659, 19.93], [15.531, 17.949, 19.975], [11.688, 7.075, 21.477], [9.172, 7.292, 21.511], [6.656, 7.525, 21.542], [11.678, 9.573, 21.491], [9.175, 9.785, 21.486], [11.688, 12.118, 21.486], [9.158, 12.315, 21.48], [14.204, 14.381, 21.565], [11.663, 14.538, 21.53], [9.153, 14.786, 21.524], [14.212, 16.872, 21.584], [11.701, 17.119, 21.578], [14.237, 19.369, 21.551], [11.688, 19.548, 21.564], [10.428, 8.441, 23.229], [7.904, 8.649, 23.229], [10.428, 5.943, 23.229], [10.428, 10.939, 23.229], [12.952, 8.233, 23.229], [10.428, 13.437, 23.229], [12.952, 10.731, 23.229], [12.952, 15.728, 23.229], [10.428, 15.936, 23.229], [12.952, 13.229, 23.229], [12.952, 18.226, 23.229], [15.476, 15.519, 23.229], [12.952, 20.724, 23.229], [15.476, 18.018, 23.229], [11.69, 7.088, 24.963], [9.166, 7.296, 24.963], [6.642, 7.504, 24.963], [11.69, 9.586, 24.963], [9.166, 9.794, 24.963], [11.69, 12.084, 24.963], [9.166, 12.292, 24.963], [14.214, 14.374, 24.963], [11.69, 14.582, 24.963], [9.166, 14.791, 24.963], [14.214, 16.872, 24.963], [11.69, 17.081, 24.963], [14.214, 19.371, 24.963], [11.69, 19.579, 24.963]]}, "notes_on_the_results": {"warnings": ["Some of the ceramic's atoms have moments in the joined cell, so its bare slab was relaxed with spin too, from those moments. That lowered it by 0.25 J/m², with moments that ended at up to 0.23 μB. The work to part allows for this, though only roughly, since the two cells' moments needn't be arranged alike. The ceramic's surface energy doesn't.", "By PET-MAD's energies of known phases, these two would react, by 0.16 eV an atom. This is their contact before any new phase has grown."]}, "run_times": ["search of a film's placings with PET-MAD (128 atoms): 66 s on 16 vCPUs (AMD EPYC).", "r²SCAN+rVV10 relaxation of a slab (128 atoms): 834 s on 60 vCPUs (Intel Xeon).", "r²SCAN+rVV10 relaxation of a slab, 5 runs (56 to 72 atoms): 44 to 4,725 s each on 16 vCPUs (Intel Xeon)."]}